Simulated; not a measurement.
{"formula": "CsBiSnI6", "space_group": "P312", "property": "refractive index and optical absorption", "method": {"name": "r²SCAN+rVV10 by independent particles, moved to HSE06's gap, without excitons, local fields, phonons or spin–orbit coupling", "program": "dft", "known_error": "In our tests on 54 crystals with direct gaps over 1.2 eV, it missed the refractive index measured below the gap by 3% on average, while Abbe numbers were about a quarter too high, and absorption near the edge was often only half the measured."}, "notes": ["If p, d or f levels of Bi and I form a band edge, spin–orbit coupling mixes them, which can brighten a weak or forbidden transition, though not one that parity forbids.", "The onsets share the error of HSE06's gap. In our tests on 56 compounds of Tl, Pb or Bi, HSE06 without spin–orbit coupling missed the measured gap by 0.5 eV on average, and was usually too wide.", "Coordinates of k are in the reciprocal axes of the conventional cell.", "The remaining notes are on the crystal's structure and ground state.", "Without spin–orbit coupling, the gap in r²SCAN+rVV10 of a compound of Pb, Bi or Po can be far wider than the real one, as it is in PbTe and Bi₂Te₃.", "With spin–orbit coupling a gap in r²SCAN+rVV10 is usually too narrow, so it needn't be nearer the real one than the gap without."], "caution": "Some of these results are doubtful; see the notes after them.", "values": {"refractive_index_at_long_wavelengths": 2.24, "electronic_permittivity": 5.03, "refractive_index_at_589_nm": 2.43, "refractive_index_at_589_nm_by_polarisation": {"across c": 2.44, "along c": 2.4}, "birefringence_at_long_wavelengths": 0.016, "birefringence_at_589_nm": 0.04, "abbe_number": 7.9, "onset_of_direct_absorption_at_1_per_μm_eV": 2.88, "onset_above_band_gap_eV": 0.13, "onset_of_direct_absorption_at_10_per_μm_eV": 3.68, "direct_absorption_at_589_nm_per_μm": 0, "efficiency_of_an_ideal_solar_cell_0.5_μm_thick_by_direct_absorption_percent": 6.0}, "structure": {"cell": {"a": 8.085, "c": 7.937}, "sites": [["Cs", "1a", 0, 0, 0], ["Bi", "1d", "1/3", "2/3", 0.5], ["Sn", "1f", "2/3", "1/3", 0.5], ["I", "6l", 0.0077, 0.3875, 0.265]], "relaxed_in": "r²SCAN+rVV10", "starting_structure": "a calculated one from the Alexandria database"}, "ground_state": {"method": "r²SCAN+rVV10", "program": "dft", "energy_above_hull_meV_per_atom": 58, "magnetic_order": "none"}, "notes_on_the_results": {"notes": ["Every transition is moved up by 0.42 eV, which makes the least direct gap 2.77 eV, as in HSE06. That is also its band gap, to within 0.02 eV.", "The transition across r²SCAN+rVV10's least direct gap, at a point near k = (0.67, −0.33, 0.24), is weak: its Kane energy 2|p|²/m is 0.02 eV, as a mean over polarisations (0.00 across c and 0.07 along c). The first transition at that point whose mean Kane energy is 1 eV or more lies 0.78 eV higher.", "Up to 10 eV, the mean ε₂, smoothed by 0.1 eV, has peaks of 1.1 at 3.2 eV, 15 at 4.2 eV, 6.8 at 5.3 eV and 3.9 at 8.7 eV.", "Sunlight (AM1.5G) offers 3.5 mA/cm² above the band gap of 2.76 eV, of which a film 500 nm thick on a mirror, with no reflection at its front, absorbs 2.6. With only the radiative loss of a perfect absorber with that gap, a film's efficiency would be 6.0%.", "Spin–orbit coupling, which is left out, narrows the least direct gap by 0.97 eV, and may move the onsets by as much. The absorption at 589 nm could then be much stronger. The Abbe number would be lower, with the edge so near to blue light. A solar cell's efficiency could be far from this one."]}, "run_times": {"this_property": ["HSE06 single point with band energies (9 atoms, 3×3×3 k-mesh, bands at 4 k-points): 57 s on 16 vCPUs (Intel Xeon).", "r²SCAN+rVV10 single point with independent-particle optics (9 atoms, 4×4×4 k-mesh, 143 bands, k·p interpolation between the k-points): 2.4 min on 4 vCPUs (Intel Xeon).", "r²SCAN+rVV10 single point with independent-particle optics (9 atoms, 4×4×4 k-mesh, 1 k-point for the optics, 23 empty bands): 89 s on 4 vCPUs (Intel Xeon).", "Together these used 31 vCPU-minutes."]}}